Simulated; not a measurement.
{"formula": "MnPS3", "space_group": "C2/m", "property": "the band gap in the modified Becke–Johnson potential, a semilocal stand-in for a hybrid", "method": {"name": "the mBJ potential, starting from the crystal as relaxed in r²SCAN+rVV10", "program": "VASP 6.6.1", "run_in": "mBJ", "in_general": "Tran and Blaha's potential (2009) is made for gaps. It is self-consistent on the ground state's structure and magnetic order, without spin–orbit coupling. In our tests against measured gaps, it erred by 0.2 eV without bias for 29 common s–p semiconductors, where r²SCAN was 0.55 too low. mBJ averaged 0.7 too low for wide-gap insulators, 0.4 for empty d shells and 1.3 for copper(I). Open d shells can be far off. VASP gives the potential and its levels, and our own scripts find the band edges.", "caveats": ["The authors of mBJ fitted its two parameters to the measured band gaps of 23 solids, and this crystal may have been among them."]}, "values": {"band_gap_in_mBJ_in_eV": 1.99, "excess_of_the_least_direct_gap_over_the_band_gap_in_mBJ_in_eV": 0.06}, "structure": {"cell": {"a": 6.03, "b": 10.45, "c": 6.781, "beta": 107.02}, "sites": [["Mn", "4g", 0, 0.1673, 0], ["P", "4i", 0.4438, 0, 0.8305], ["S", "4i", 0.2558, 0, 0.248], ["S", "8j", 0.2449, 0.3373, 0.2497]], "relaxed_in": "r²SCAN+rVV10", "starting_structure": "a calculated one from the Materials Project"}, "notes_on_the_results": {"notes": ["Band gap in mBJ, by VASP, on the structure and in the magnetic order that r²SCAN+rVV10 gave: 1.99 eV, indirect, from a point near k = (0.39, 1, −0.3) to a point near k = (0.65, 0, −0.37). The least direct gap is 2.05 eV, at a point near k = (0.35, 1, −0.34). Here k is in the reciprocal axes of the conventional cell.", "The potential's strength c, which follows from the cell's mean of |∇ρ|/ρ, is 1.25. Becke and Johnson's own potential has c = 1.", "Band gap in r²SCAN+rVV10 itself, by our DFT code in the ground state: 1.88 eV, indirect, from a point near k = (0.4, 1, −0.31) to a point near k = (0.65, 0, −0.39).", "Moments within atomic spheres in mBJ: Mn 4.33 μB (r²SCAN+rVV10 has 4.33)."]}, "run_times": {"this_calculation": ["VASP, mBJ ground state and band-edge search, including its r²SCAN start (10 atoms, 48 k-points, spin-polarised): 9.0 min on 16 vCPUs (AMD EPYC)."]}}